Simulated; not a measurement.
{"material": "Au(111) on SiO₂(101) (α-cristobalite structure)", "family": "metal films on oxides and halides", "design": {"metal": "Au(111)", "substrate": "cristobalite-SiO2(101)"}, "interface": "Au(111) on SiO₂(101) (α-cristobalite structure)", "metal_structure": "fcc", "model": "A clean film on a clean face, at 0 K. It is strained to a common cell with at least six of its atoms to a layer, and never to a smaller one or a multiple of that, even where the two lattices match, so it usually meets the face at many different sites. The work of adhesion is the work to part them, or twice the metal's surface energy if that is less. The contact angle follows from it by the Young–Dupré equation.", "method": "r²SCAN+rVV10 with PAW, in the DFT code. The learned potential PET-MAD searched for the face's reconstruction and the film's placing, and DFT relaxed the lowest that it found, with the ceramic's lower half held and the film's outer layers rigid. There is no dipole correction. The search had left different reconstructions on the slab's top and its underside, and the film was laid on each. The first is the top's, and the second is the underside's, copied to the top. The work is counted from the more stable interface, which is the second, to the lower of the two bare slabs and of the two free films. The structures, the distances and the work before the sides relax are that interface's. The ceramic's surface energy is that of a slab with the lower of those two reconstructions on both sides, by r²SCAN+rVV10, with its own PAW datasets and a smooth cutoff centred on 540 eV. The metal's surface energy is for the film's own strain, by r²SCAN+rVV10, with its own PAW datasets and a smooth cutoff centred on 420 eV. The crystal was strained in the plane as the film is, and its planes' spacing was relaxed. A slab of eight such planes, with one cell in the plane and so no room to reconstruct, was relaxed along its normal, and counted from that crystal. Left free, its planes had moved sideways by under 0.5 Å. With no strain that method gives 1.21 J/m², against 1.22 at 450 eV in the DFT code. Each material's crystal and the ceramic's surface energy were calculated once beforehand, and aren't among this design's timed runs. The crystals are from the DFT code.", "check_against_measurements": {"summary": "The work of adhesion was compared with published wetting, mostly read at second hand (Harding 1970, Ogino 1973, Li 1992, Gladkikh 2015, and others). Nearly all is of liquid drops, whose works were divided by 0.78, the median ratio of the liquids' measured tensions to the calculated surface energies. On 46 pairs, changes were 0.73 J/m² off, against 0.84 for predicting none, but changes of substrate alone were no better than predicting none, and Fe, Co and Ni on silica came out about 1 J/m² too low. So the least change is supported only for a change of metal. A single contact angle, fitted to all pairs, does better, at 0.60. Pairs that reacted in the laboratory were left out, though some are allowed here, such as Ti on MgO. The angle was not scored, and the height and the barrier are unchecked. Three pairs that were found later, on Y₂O₃ and BaTiO₃, were missed by 0.4 to 0.6 J/m², and leave those figures nearly as they are. Only 16 of the listed crystals were compared, so the rest are unchecked, as are films of Sb, Bi and compounds.", "properties": {"work of adhesion": {"bar": "missed, with an error in a change of 0.73 J/m² where at most 0.45 was allowed, and 73% of signs right where 80% were needed", "least_change_taken_as_resolved": "0.8 J/m²"}}, "failed": {"a work of adhesion's change between two substrates": "an error in a change of 0.68 J/m², against a bar of 0.45 and 0.60 for predicting no change"}}, "caution": "Some of these results are doubtful; see the notes after them.", "work_of_adhesion_J_per_m2": null, "work_to_part_J_per_m2": null, "work_to_part_before_sides_relax_J_per_m2": null, "work_to_part_by_PET_MAD_J_per_m2": null, "given_back_as_sides_relax_J_per_m2": null, "contact_angle_degrees": null, "metal_surface_energy_J_per_m2": 1.06, "ceramic_surface_energy_mean_of_both_faces_J_per_m2": 0.78, "first_layer_above_highest_ceramic_atom_angstrom": null, "first_layer_to_nearest_ceramic_atom": null, "in_the_top_angstrom_of_a_cell_of_the_bare_face": "1 O, for the reconstruction under the film", "area_angstrom2": 40.8, "film_principal_strains": [-0.0249, -0.0416], "angle_as_laid_between_film_shortest_in_plane_bond_and_face_shortest_repeat_degrees": 29.6, "k_mesh": [5, 3, 1], "electron_barrier_with_HSE06_edges_eV": null, "ceramic_HSE06_gap_on_its_mesh_eV": 7.63, "barrier_range_over_the_middle_atoms_eV": null, "barrier_definition": "The bulk's HSE06 conduction edge, lined up on the electrostatic potential at the slab's middle atoms, less the slab's r²SCAN+rVV10 Fermi level. The range is the span of those atoms' line-ups. That span is between single sites of a thin, relaxed slab, and isn't the mean's error. In 173 test designs the innermost atoms alone moved the mean by at most about 0.25 eV.", "crystals": ["SiO₂ is indexed in P41212, with a = 4.897 Å, c = 6.746 Å, as DFT relaxed it. It started from the Crystallography Open Database's entry 9009686, which PET-MAD relaxed first."], "structure_relaxed_by_PET_MAD": {"cell_angstrom": [[0.0, 4.897, 0.0], [-8.336, 0.0, 0.0], [0.0, 0.0, 36.928]], "elements": ["O", "O", "Si", "O", "Si", "O", "O", "Si", "O", "Si", "O", "O", "O", "O", "Si", "O", "Si", "O", "O", "Si", "O", "Si", "O", "O", "O", "O", "Si", "O", "Si", "O", "O", "Si", "O", "Si", "O", "O", "O", "O", "Si", "O", "Si", "O", "O", "Si", "O", "Si", "O", "O", "Au", "Au", "Au", "Au", "Au", "Au", "Au", "Au", "Au", "Au", "Au", "Au", "Au", "Au", "Au", "Au", "Au", "Au", "Au", "Au", "Au", "Au", "Au", "Au"], "positions_angstrom": [[-5.527, 2.805, 5.5], [-7.74, 1.498, 6.55], [-0.417, 0.959, 7.697], [-0.844, 4.324, 7.425], [-4.929, 3.761, 6.72], [-5.401, 0.38, 6.678], [-5.673, 2.808, 7.857], [-6.161, 1.785, 6.639], [-1.748, 1.863, 7.692], [-2.122, 3.423, 7.845], [-3.333, 3.756, 6.838], [-7.99, 1.087, 9.103], [-2.543, 3.732, 9.364], [-5.753, 1.016, 10.438], [-7.338, 0.741, 10.53], [-7.6, 4.087, 10.88], [-2.906, 3.867, 10.928], [-3.278, 0.513, 11.217], [-4.184, 2.96, 11.312], [-4.594, 1.408, 11.488], [-8.035, 1.65, 11.67], [-0.061, 3.191, 11.965], [-1.648, 3.438, 11.833], [-5.129, 1.148, 12.994], [-7.962, 3.577, 13.469], [-3.054, 1.012, 14.61], [-4.644, 0.77, 14.48], [-4.98, 4.12, 14.794], [-0.143, 3.852, 14.972], [-0.546, 0.504, 15.168], [-1.443, 2.959, 15.327], [-1.82, 1.409, 15.564], [-5.43, 1.665, 15.571], [-5.699, 3.214, 15.922], [-7.281, 3.487, 15.986], [-2.215, 1.225, 17.117], [-5.081, 3.553, 17.369], [-1.442, 1.302, 19.658], [-2.642, 0.952, 18.64], [-3.008, 4.293, 18.834], [-6.937, 4.226, 19.853], [-7.433, 0.358, 18.649], [-7.718, 2.832, 19.837], [-8.184, 1.315, 19.775], [-3.925, 1.856, 19.039], [-4.341, 3.394, 18.783], [-5.363, 3.923, 19.932], [-7.568, 0.358, 20.999], [-5.865, 8.257, 23.92], [-4.475, 5.812, 23.918], [-8.647, 8.258, 23.926], [-7.254, 5.811, 23.918], [-11.423, 8.262, 23.928], [-10.036, 5.812, 23.91], [-5.877, 4.981, 26.504], [-4.487, 7.431, 26.516], [-8.655, 4.982, 26.503], [-7.266, 7.429, 26.51], [-11.434, 4.983, 26.513], [-10.044, 7.43, 26.517], [-5.884, 6.613, 29.06], [-4.495, 4.164, 29.06], [-8.663, 6.613, 29.06], [-7.274, 4.164, 29.06], [-11.442, 6.613, 29.06], [-10.052, 4.164, 29.06], [-5.884, 8.245, 31.428], [-4.495, 5.797, 31.428], [-8.663, 8.245, 31.428], [-7.274, 5.797, 31.428], [-11.442, 8.245, 31.428], [-10.052, 5.797, 31.428]]}, "structure_relaxed_by_DFT": {"cell_angstrom": [[0.0, 4.897, 0.0], [-8.336, 0.0, 0.0], [0.0, 0.0, 36.928]], "elements": ["O", "O", "Si", "O", "Si", "O", "O", "Si", "O", "Si", "O", "O", "O", "O", "Si", "O", "Si", "O", "O", "Si", "O", "Si", "O", "O", "O", "O", "Si", "O", "Si", "O", "O", "Si", "O", "Si", "O", "O", "O", "O", "Si", "O", "Si", "O", "O", "Si", "O", "Si", "O", "O", "Au", "Au", "Au", "Au", "Au", "Au", "Au", "Au", "Au", "Au", "Au", "Au", "Au", "Au", "Au", "Au", "Au", "Au", "Au", "Au", "Au", "Au", "Au", "Au"], "positions_angstrom": [[-5.527, 2.805, 5.5], [-7.74, 1.498, 6.55], [-0.417, 0.959, 7.697], [-0.844, 4.324, 7.425], [-4.929, 3.761, 6.72], [-5.401, 0.38, 6.678], [-5.673, 2.808, 7.857], [-6.161, 1.785, 6.639], [-1.748, 1.863, 7.692], [-2.122, 3.423, 7.845], [-3.333, 3.756, 6.838], [-7.99, 1.087, 9.103], [-2.543, 3.732, 9.364], [-5.753, 1.016, 10.438], [-7.338, 0.741, 10.53], [-7.6, 4.087, 10.88], [-2.906, 3.867, 10.928], [-3.278, 0.513, 11.217], [-4.184, 2.96, 11.312], [-4.594, 1.408, 11.488], [-8.035, 1.65, 11.67], [-0.061, 3.191, 11.965], [-1.648, 3.438, 11.833], [-5.13, 1.144, 12.992], [-7.958, 3.584, 13.464], [-3.061, 1.02, 14.617], [-4.649, 0.769, 14.487], [-4.981, 4.115, 14.79], [-0.145, 3.862, 14.969], [-0.548, 0.518, 15.153], [-1.449, 2.971, 15.31], [-1.822, 1.42, 15.567], [-5.446, 1.662, 15.569], [-5.702, 3.214, 15.927], [-7.285, 3.496, 15.982], [-2.203, 1.246, 17.12], [-5.08, 3.551, 17.368], [-1.433, 1.309, 19.663], [-2.632, 0.962, 18.648], [-3.003, 4.299, 18.809], [-6.933, 4.226, 19.89], [-7.429, 0.353, 18.676], [-7.702, 2.825, 19.858], [-8.174, 1.309, 19.81], [-3.921, 1.863, 19.036], [-4.34, 3.402, 18.789], [-5.354, 3.932, 19.936], [-7.567, 0.353, 21.028], [-5.869, 8.268, 23.974], [-4.479, 5.821, 23.965], [-8.651, 8.266, 23.98], [-7.258, 5.822, 23.988], [-11.428, 8.27, 23.961], [-10.041, 5.821, 23.975], [-5.877, 4.984, 26.492], [-4.486, 7.432, 26.493], [-8.656, 4.984, 26.493], [-7.266, 7.433, 26.494], [-11.435, 4.982, 26.492], [-10.047, 7.432, 26.495], [-5.885, 6.601, 28.935], [-4.496, 4.152, 28.935], [-8.664, 6.601, 28.935], [-7.274, 4.152, 28.935], [-11.442, 6.601, 28.935], [-10.053, 4.152, 28.935], [-5.885, 8.233, 31.303], [-4.496, 5.785, 31.303], [-8.664, 8.233, 31.303], [-7.274, 5.785, 31.303], [-11.442, 8.233, 31.303], [-10.053, 5.785, 31.303]]}, "notes_on_the_results": {"warnings": ["The face's reconstructions come from short searches, so the film or the bare face may prefer yet another.", "To fit the cell, the film's area is reduced by over 5%. The metal's surface energy is that strained film's. The comparison with measurements used unstrained ones, so it doesn't test this one."], "why_null": "Values of work_of_adhesion_J_per_m2, work_to_part_J_per_m2, work_to_part_before_sides_relax_J_per_m2, work_to_part_by_PET_MAD_J_per_m2, given_back_as_sides_relax_J_per_m2, contact_angle_degrees, first_layer_above_highest_ceramic_atom_angstrom, first_layer_to_nearest_ceramic_atom, electron_barrier_with_HSE06_edges_eV and barrier_range_over_the_middle_atoms_eV that aren't known to be sound are left out."}, "run_times": ["search of a film's placings with PET-MAD (72 atoms): 56 s on 16 vCPUs (AMD EPYC).", "r²SCAN+rVV10 relaxation of a slab, 5 runs (24 to 72 atoms): 30 to 420 s each on 16 vCPUs (AMD EPYC).", "r²SCAN+rVV10 single point of a bare slab, 2 runs (48 atoms): 22 to 41 s each on 16 vCPUs (Intel Xeon).", "r²SCAN+rVV10 single point of a bare film in the DFT code, 2 runs (24 atoms): 16 to 51 s each on 16 vCPUs (AMD EPYC, Intel Xeon).", "r²SCAN+rVV10 single point of a joined cell, 2 runs (72 atoms): 109 to 153 s each on 16 vCPUs (Intel Xeon).", "r²SCAN+rVV10 single point of a crystal (12 atoms): 40 s on 16 vCPUs (Intel Xeon).", "HSE06 single point of a crystal (12 atoms): 16 s on 16 vCPUs (Intel Xeon).", "search of a film's placings with PET-MAD (72 atoms): 46 s on 16 vCPUs (Intel Xeon).", "r²SCAN+rVV10 relaxation of a joined cell (72 atoms): 160 s on 16 vCPUs (Intel Xeon).", "r²SCAN+rVV10 relaxation of a bare slab, 2 runs (48 atoms): 55 to 62 s each on 16 vCPUs (Intel Xeon).", "r²SCAN+rVV10 relaxation of a bare film in the DFT code, 2 runs (24 atoms): 50 to 56 s each on 16 vCPUs (AMD EPYC, Intel Xeon).", "r²SCAN+rVV10 relaxation of a metal's crystal and slab, 4 runs (8 atoms): 27 to 76 s each on 16 vCPUs (AMD EPYC, Intel Xeon)."]}